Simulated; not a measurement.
{"material": "amorphous Ta₅₃Nb₄₇ oxide", "family": "optical oxide films and glasses", "design": {"base": "Ta", "second": "Nb", "second_percent": 47, "third": null, "third_percent": 0, "fourth": null, "fourth_percent": 0}, "nominal_atomic_percent": {"Nb": 13.43, "O": 71.43, "Ta": 15.14}, "method": "One cell of this glass, which learned potentials quenched from the melt and DFT then relaxed. One cell's values scatter about the glass's. Springs kept the hot anions from pairing. So fast a quench leaves more disorder than a real glass has, and the composition may really crystallise or unmix. VASP then calculated the cells in r²SCAN+rVV10 at one k-point, without spin. A cell counts as relaxed if no force is over 0.15 eV/Å. A learned potential proposes how the ions follow a strain or a field, and directions in which it slides are pinned. That can leave one cell's modulus a fifth too high. The moduli are Voigt's averages, an upper bound. Neighbours are counted within 1.32 times the cation's usual distance to its three nearest anions, and their means are over the cations. The mean bond length averages each kind of bond's median. The formation energy is from the elements' crystals and molecules, whose runs had their own cutoff and k-meshes, with no correction. The electrons' responses are plain r²SCAN's. The spectrum is of independent electrons on a finer mesh, with the empty bands raised by HSE06's shift. Tauc's line is fitted where α is 30,000 to 200,000 per cm, and no gap is given where it ends well below the cells' lowest transitions. The index is at 633 nm, from ε∞ in a finite field, with that spectrum's dispersion.", "check_against_measurements": {"summary": "Against measurements on dense films and bulk glasses of oxides and oxynitrides, this method's mean error, and its root-mean-square error in a change, were: density 1% low and 5% (45 cases); Young's modulus 18% low and 21% (29 cases); index 1% high and 3% (34 cases); dielectric constant κ 3% low and 37% (76 cases); Tauc gap 13% low and 23% (31 cases, and 1 with no value). Over amorphous materials of all sorts, they were 1% high and 2% for 50 bond lengths, and 1% high and 13% for 53 coordination numbers. No formation energy or thermal conductivity was compared.", "properties": {"density": {"bar": "met", "least_change_taken_as_resolved": "12%"}, "Young's modulus": {"bar": "missed, with an error in a change of 21% (23% among films), against a bar of 11% and 64% for predicting no change", "least_change_taken_as_resolved": "26%"}, "refractive index": {"bar": "missed, with an error in a change of 4.1% among films, against a bar of 3.5% and 19% for predicting no change", "least_change_taken_as_resolved": "7%"}, "dielectric constant κ": {"bar": "missed, with an error in a change of 37% (45% among films), against a bar of 15% and 90% for predicting no change", "least_change_taken_as_resolved": "57%"}, "Tauc gap": {"bar": "missed, with an error in a change of 23%, against a bar of 9% and 39% for predicting no change", "least_change_taken_as_resolved": "26%"}, "mean bond length": {"bar": "missed, with an error in a change of 2.7% among films, against a bar of 2% and 22% for predicting no change", "least_change_taken_as_resolved": "4%"}, "mean coordination number": {"bar": "missed, with an error in a change of 13% (15% among films), against a bar of 10% and 69% for predicting no change", "least_change_taken_as_resolved": "17%"}}}, "atoms_in_the_cell": {"Nb": 13, "O": 70, "Ta": 15}, "density_g_per_cm3": 5.32, "youngs_modulus_gpa": 64.575, "mean_coordination": 5.5, "mean_bond_length_angstrom": 1.955, "formation_energy_ev_per_atom": -2.899, "bulk_modulus_gpa": 44.987, "shear_modulus_gpa": 25.609, "failures": [], "structure_from_the_learned_potential": {"cubic_cell_side_angstrom": 11.639, "positions_angstrom": {"Nb": [[2.245, 11.554, 3.223], [3.806, 8.36, 4.211], [5.841, 3.751, 3.918], [7.444, 9.298, 4.351], [10.823, 6.557, 0.838], [2.212, 2.267, 0.27], [6.764, 3.657, 9.164], [10.0, 4.222, 9.74], [9.132, 1.234, 9.941], [5.126, 6.375, 10.929], [5.505, 0.949, 11.064], [10.803, 1.316, 4.648], [3.55, 7.288, 7.412]], "O": [[7.593, 4.198, 5.614], [2.35, 3.56, 1.586], [10.35, 3.82, 6.505], [6.136, 4.982, 7.86], [7.291, 8.527, 2.427], [3.113, 5.658, 6.507], [0.366, 6.372, 6.094], [10.15, 8.442, 6.795], [9.948, 11.324, 10.66], [5.606, 9.036, 4.678], [7.279, 10.96, 3.498], [5.287, 7.195, 6.59], [10.815, 3.259, 3.912], [5.218, 4.992, 5.238], [9.065, 6.392, 1.824], [2.342, 6.574, 8.811], [1.389, 4.633, 3.798], [4.349, 11.627, 3.378], [3.623, 1.248, 11.09], [6.96, 2.499, 7.633], [0.053, 4.92, 9.167], [9.373, 8.688, 4.083], [7.468, 9.134, 11.392], [7.262, 6.879, 4.427], [2.427, 0.35, 5.065], [1.429, 3.778, 6.046], [3.413, 6.56, 3.987], [6.344, 1.931, 3.921], [6.971, 4.654, 2.731], [2.671, 9.643, 3.585], [11.264, 4.769, 1.623], [2.65, 0.867, 1.714], [0.717, 10.65, 2.359], [5.833, 1.675, 1.202], [5.811, 10.862, 1.099], [11.307, 7.859, 2.027], [5.113, 10.972, 10.062], [0.832, 6.32, 11.437], [6.34, 5.08, 10.493], [10.595, 2.518, 10.272], [8.702, 4.331, 8.296], [0.789, 1.524, 3.445], [7.949, 9.827, 6.095], [6.161, 6.767, 1.016], [3.511, 5.62, 11.111], [10.225, 5.961, 4.435], [4.603, 8.542, 2.331], [2.946, 8.31, 5.989], [9.019, 1.724, 5.324], [9.71, 9.958, 1.388], [4.981, 7.133, 9.19], [7.989, 6.972, 7.234], [3.646, 9.149, 8.316], [2.686, 1.55, 7.807], [9.222, 1.415, 8.127], [8.211, 3.06, 10.31], [9.185, 9.317, 9.196], [10.401, 11.269, 3.987], [0.412, 2.15, 0.871], [4.843, 8.474, 11.209], [9.739, 5.378, 11.077], [2.037, 3.538, 10.462], [0.175, 1.29, 6.14], [10.228, 7.973, 11.265], [5.534, 2.497, 9.946], [0.267, 8.775, 4.368], [4.24, 4.018, 3.178], [6.638, 9.21, 8.327], [3.655, 2.92, 5.364], [7.401, 0.643, 10.532]], "Ta": [[10.868, 9.674, 2.873], [1.676, 5.383, 10.086], [5.924, 0.489, 2.729], [3.089, 4.704, 4.891], [9.257, 9.555, 11.162], [8.579, 2.927, 6.703], [11.456, 4.702, 5.312], [5.902, 8.986, 1.128], [5.116, 9.247, 9.374], [2.173, 1.893, 6.196], [0.551, 3.375, 2.406], [10.788, 7.628, 5.244], [8.412, 8.768, 7.613], [7.424, 6.5, 2.528], [6.651, 5.901, 6.335]]}}, "structure_relaxed_by_dft": {"cubic_cell_side_angstrom": 11.631, "positions_angstrom": {"Nb": [[2.253, 11.546, 3.226], [3.792, 8.355, 4.177], [5.848, 3.748, 3.951], [7.425, 9.257, 4.356], [10.815, 6.549, 0.83], [2.209, 2.263, 0.272], [6.755, 3.647, 9.153], [9.994, 4.215, 9.699], [9.162, 1.239, 9.939], [5.128, 6.358, 10.924], [5.535, 0.919, 11.098], [10.806, 1.32, 4.654], [3.538, 7.294, 7.383]], "O": [[7.55, 4.198, 5.614], [2.344, 3.558, 1.586], [10.326, 3.82, 6.511], [6.078, 4.959, 7.851], [7.287, 8.521, 2.424], [3.092, 5.668, 6.481], [0.381, 6.367, 6.079], [10.148, 8.437, 6.803], [9.978, 11.325, 10.666], [5.585, 9.017, 4.675], [7.273, 10.923, 3.49], [5.273, 7.194, 6.59], [10.797, 3.265, 3.909], [5.194, 5.024, 5.229], [9.053, 6.396, 1.796], [2.359, 6.562, 8.804], [1.367, 4.647, 3.78], [4.35, 11.613, 3.386], [3.668, 1.271, 11.128], [6.926, 2.494, 7.608], [0.067, 4.882, 9.135], [9.377, 8.677, 4.081], [7.454, 9.134, 11.394], [7.257, 6.914, 4.437], [2.436, 0.344, 5.066], [1.421, 3.77, 6.018], [3.374, 6.548, 3.964], [6.335, 1.924, 3.966], [6.978, 4.65, 2.758], [2.654, 9.632, 3.553], [11.246, 4.779, 1.628], [2.639, 0.867, 1.712], [0.707, 10.661, 2.363], [5.878, 1.685, 1.23], [5.78, 10.873, 1.101], [11.311, 7.86, 2.014], [5.125, 10.944, 10.093], [0.82, 6.305, 11.405], [6.359, 5.084, 10.471], [10.609, 2.519, 10.282], [8.653, 4.342, 8.276], [0.795, 1.544, 3.456], [7.937, 9.818, 6.088], [6.163, 6.759, 1.019], [3.515, 5.585, 11.088], [10.199, 5.965, 4.446], [4.607, 8.529, 2.33], [2.93, 8.309, 5.956], [9.018, 1.734, 5.308], [9.693, 9.954, 1.401], [4.98, 7.127, 9.188], [7.967, 6.962, 7.253], [3.642, 9.151, 8.291], [2.699, 1.577, 7.813], [9.23, 1.464, 8.109], [8.234, 3.056, 10.291], [9.165, 9.34, 9.192], [10.403, 11.26, 4.004], [0.405, 2.155, 0.883], [4.83, 8.448, 11.212], [9.75, 5.395, 11.02], [2.03, 3.51, 10.452], [0.185, 1.287, 6.148], [10.219, 7.988, 11.262], [5.571, 2.465, 9.955], [0.287, 8.78, 4.368], [4.25, 4.013, 3.184], [6.631, 9.201, 8.326], [3.66, 2.924, 5.355], [7.439, 0.642, 10.551]], "Ta": [[10.861, 9.669, 2.882], [1.683, 5.364, 10.066], [5.936, 0.493, 2.755], [3.076, 4.716, 4.858], [9.254, 9.569, 11.162], [8.567, 2.9, 6.714], [11.432, 4.695, 5.299], [5.906, 8.991, 1.115], [5.103, 9.223, 9.369], [2.184, 1.898, 6.193], [0.545, 3.373, 2.404], [10.794, 7.632, 5.249], [8.404, 8.765, 7.612], [7.416, 6.496, 2.525], [6.643, 5.883, 6.343]]}}, "run_times": ["melt and quench on the learned potential PET-MAD-S 1.6, 6 runs (98 atoms): 6,275 to 8,030 s each on 4 vCPUs (AMD EPYC).", "r²SCAN+rVV10 relaxation in VASP, 6 runs (98 atoms): 383 to 1,455 s each on 16 vCPUs (AMD EPYC, Intel Xeon).", "r²SCAN response to a field in VASP, 4 runs (98 atoms): 1,919 to 2,686 s each on 16 vCPUs (AMD EPYC, Intel Xeon).", "r²SCAN+rVV10 force constants in VASP, 4 runs (98 atoms): 536 to 1,220 s each on 16 vCPUs (AMD EPYC, Intel Xeon).", "r²SCAN+rVV10 elastic constants in VASP, 6 runs (98 atoms): 798 to 1,574 s each on 16 vCPUs (AMD EPYC, Intel Xeon).", "HSE06 levels in VASP, 4 runs (98 atoms): 212 to 529 s each on 16 vCPUs (AMD EPYC, Intel Xeon).", "r²SCAN optical spectrum in VASP, 4 runs (98 atoms): 709 to 977 s each on 16 vCPUs (AMD EPYC).", "r²SCAN response to a field in VASP (again, by damped steps, as the Born charges had missed their sum rule) (98 atoms): 2,412 s on 16 vCPUs (Intel Xeon)."]}